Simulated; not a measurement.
{"formula": "CaMg14CoO16", "space_group": "Pmmm", "property": "magnetic ground state among collinear orders", "method": {"name": "r²SCAN+U (U = 2.3 eV on Co)", "program": "dft", "known_error": "On oxides and halides with a U in our tests, it told rightly whether a magnet has a net moment or is an antiferromagnet in 158 of 184, missed measured ordered moments by 0.3 μB on average, and gave an order to 10 of 11 that really have none. Its competing phases and elements may have used any of our builds. Put on one zero, their energies agreed within 0.13 meV per atom in nine of ten, but about one magnetic run in fifty ended in another state."}, "notes": ["The moments are spins alone, and a site's is that within a sphere whose radius is about 0.4 of its atom's shortest bond.", "A label such as O5 counts that element's sites, in the structure's order.", "In our tests on oxides, the gap in r²SCAN with a U missed measured ones by 0.5 eV on average, and was about as often too wide as too narrow."], "caution": "Some of these results are doubtful; see the notes after them.", "structure": {"cell": {"a": 4.274, "b": 8.489, "c": 8.508}, "sites": [["Ca", "1a", 0, 0, 0], ["Mg", "1c", 0, 0, 0.5], ["Mg", "1g", 0, 0.5, 0.5], ["Mg", "2o", 0.5, 0.256, 0], ["Mg", "2p", 0.5, 0.251, 0.5], ["Mg", "2s", 0.5, 0, 0.2558], ["Mg", "2t", 0.5, 0.5, 0.2503], ["Mg", "4u", 0, 0.2537, 0.2537], ["Co", "1e", 0, 0.5, 0], ["O", "1b", 0.5, 0, 0], ["O", "1d", 0.5, 0, 0.5], ["O", "1f", 0.5, 0.5, 0], ["O", "1h", 0.5, 0.5, 0.5], ["O", "2m", 0, 0.2619, 0], ["O", "2n", 0, 0.252, 0.5], ["O", "2q", 0, 0, 0.2637], ["O", "2r", 0, 0.5, 0.2567], ["O", "4v", 0.5, 0.2503, 0.2495]], "relaxed_in": "r²SCAN+U (U = 2.3 eV on Co)", "starting_structure": "a calculated one from the Materials Project"}, "values": {"magnetic_order": "antiferromagnetic", "kind_of_order_is_decided_in_this_method": true, "net_moment_μB_per_formula_unit": 0.0, "site_moments_μB": {"Co": [2.55, -2.55], "O5": [0.04, -0.04], "O8": [0.04, -0.04]}, "list_of_orders": [{"order": "the ground state's order (spins opposed in all of the Co–Co pairs at 4.28 Å, all at 8.49 Å and none at 8.51 Å)", "energy_meV_per_magnetic_atom": -36}, {"order": "spins opposed in all of the Co–Co pairs at 4.28 Å, all at 8.49 Å and all at 8.51 Å", "energy_meV_per_magnetic_atom": -36}, {"order": "spins opposed in all of the Co–Co pairs at 4.28 Å, none at 8.49 Å and all at 8.51 Å", "energy_meV_per_magnetic_atom": -36}, {"order": "spins opposed in all of the Co–Co pairs at 4.28 Å, none at 8.49 Å and none at 8.51 Å", "energy_meV_per_magnetic_atom": -36}, {"order": "parallel spins", "energy_meV_per_magnetic_atom": 0}]}, "ground_state": {"method": "r²SCAN+U", "program": "dft", "energy_above_hull_meV_per_atom": 37}, "notes_on_the_results": {"notes": ["By their coarse meshes of k-points, the list's energies can be several meV off.", "Spins are opposed in all of the Co–Co pairs at 4.27 Å. The spins form alternating (110) layers, 3.8 Å apart. The pairs that O bridges at over 140° are Co–O–Co at 4.27 Å (180°), all opposed.", "This is the lowest state found from nine collinear starts. The list's distances and energies, per Co, are from rougher runs with fewer k-points, on the structure relaxed from parallel spins. With the two compared states relaxed and with the full k-points, this state lies 36 meV per Co below parallel spins. The list leaves out further states, from −0.4 up.", "The electrons with a U may settle in several states, and this is the lowest that a search found in this cell. The orbitals with a U have less symmetry than the starting structure, and the atoms were free to follow. A run that starts from free atoms' orbitals, with high parallel spins, ends instead in another insulating state. That lies 8 meV per atom above the lowest state that a search of the orbitals finds, with both on a starting guess that a learned potential had relaxed and DFT hadn't."]}}